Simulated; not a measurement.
{"formula": "RhAu2Ga8", "space_group": "C2/m", "property": "Mössbauer parameters", "of": {"nucleus": "197Au"}, "method": {"name": "r²SCAN", "program": "dft", "known_error": "Those of linear gold(I) were 11 to 38% too small, and those of square-planar gold(III) up to 1.9 mm/s off, most of all where the measured one is near zero."}, "notes": ["Spin–orbit coupling is left out, which can move the gradients at and beside Au. In our tests it moved some heavy elements' by next to nothing, and Bi's in Bi₂Se₃ by over half.", "The line was fitted to shifts from −1.47 to +2.45 mm/s, so one outside that range may be further off."], "structure": {"cell": {"a": 18.702, "b": 3.976, "c": 5.392, "beta": 105.47}, "sites": [["Rh", "2a", 0, 0, 0], ["Au", "4i", 0.3235, 0, 0.3232], ["Ga", "4i", 0.1032, 0, 0.4012], ["Ga", "4i", 0.1319, 0, 0.9384], ["Ga", "4i", 0.2812, 0, 0.7597], ["Ga", "4i", 0.4826, 0, 0.2599]], "relaxed_in": "r²SCAN", "starting_structure": "a calculated one from the Alexandria database"}, "values": {"sites": {"Au": {"isomer_shift_mm_per_s": null, "quadrupole_splitting_mm_per_s": 0.78, "Vzz_1e21_V_per_m2": 7.34, "asymmetry": 0.07, "Vzz_axis": "at 54° to its shortest bond (to Ga)"}}}, "ground_state": {"method": "r²SCAN", "program": "dft", "energy_above_hull_meV_per_atom": 99, "magnetic_order": "none"}, "notes_on_the_results": {"notes": ["The parameters are for atoms at rest. Velocities are for the γ ray of 77.3 keV. The splitting has the sign of eQVzz, for the ground level's tabulated quadrupole moment Q of +547 mb (Stone, IAEA, INDC(NDS)-0833, 2021).", "At Au the isomer shift comes out as +3.80 mm/s.", "By Löwdin's projections in the DFT code, Au's d orbitals hold 9.52 electrons, and dxy + dx²−y² − (dxz + dyz)/2 − dz² is −0.05, with z along the axis of Vzz. These counts move charge from anions to cations, so they compare only between sites with like neighbours, and to about 0.03 electron. A positive imbalance makes Vzz more positive, but uneven p orbitals, which aren't counted, often outweigh it.", "The isomer shift is against a source in Pt, from the density at the nucleus by a straight line that is fitted to the measured shifts of 12 sites. It misses those by nearly a fifth of their range, so the shift isn't given as a value."]}, "run_times": {"this_property": ["r²SCAN single point with electric field gradients (11 atoms, 960 k-points): 1.8 min on 4 vCPUs (Intel Xeon).", "r²SCAN single point with electric field gradients on a coarser k-mesh as a check (11 atoms, 512 k-points): 94 s on 4 vCPUs (Intel Xeon).", "r²SCAN single point (11 atoms, 560 k-points): 46 s on 16 vCPUs (Intel Xeon).", "Together these used 26 vCPU-minutes."]}}